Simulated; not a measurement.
{"formula": "NiTiO3", "space_group": "R-3", "property": "the electronic and static permittivities, Born charges and optical vibrations at Γ", "method": {"name": "the dielectric response, starting from the crystal as relaxed in HSE06", "program": "our DFT code", "run_in": "HSE06", "as_run": ["Our DFT code calculated the response to a field and the vibrations at Γ by perturbation theory in HSE06, for the relaxed crystal, in its magnetic order. The force constants come from a coarser k-mesh than usual, on which soft polar vibrations come out too soft."], "by_quantity": ["birefringence: HSE06, of the electrons alone, at long wavelengths; in size", "refractive index: HSE06, of the electrons alone, at long wavelengths"], "in_general": "Perturbation theory gives the electronic permittivity and, except in most magnets, the Born charges. Where it can't take the ground state's functional, another stands in. Harmonic vibrations give the ions' part. Against measurements, r²SCAN's electronic permittivity was typically 5% off (HSE06's 2%), at worst 31% high or 66% low, and the top frequency 3%. Across 120 crystals, r²SCAN's static permittivity was typically 4% off below 20, and 21% above. Our DFT code gives the electrons' response and force constants. A repeat uses VASP. Our own scripts take slopes where runs give only forces or Berry phases, impose symmetry and sum rules, find the modes, and apply Gonze and Lee's formulas."}, "notes": ["Our DFT code calculated the response to a field and the vibrations at Γ by perturbation theory in HSE06, for the relaxed crystal, in its magnetic order. The force constants come from a coarser k-mesh than usual, on which soft polar vibrations come out too soft."], "values": {"electronic_permittivity": 5.08, "static_permittivity": 18.8, "refractive_index": 2.254, "birefringence": 0.147, "lowest_optical_vibration_at_Γ_in_cm⁻¹": 192, "highest_vibration_at_Γ_without_the_longitudinal_shift_in_cm⁻¹": 724, "highest_vibration_at_Γ_with_the_longitudinal_shift_in_cm⁻¹": 794}, "structure": {"cell": {"a": 5.022, "c": 13.788}, "sites": [["Ni", "6c", 0, 0, 0.15], ["Ti", "6c", 0, 0, 0.3561], ["O", "18f", 0.0174, 0.7021, 0.2537]], "relaxed_in": "HSE06", "starting_structure": "a measured one from the Crystallography Open Database"}, "notes_on_the_results": {"notes": ["Electronic permittivity ε∞, with the ions held: 5.30 in the plane of a and b and 4.65 along c, with a mean of 5.08. Well below the gap and above the vibrations, the mean gives a refractive index of 2.254, and the birefringence is 0.147, with the lower index for a field along c.", "Born charges in e, as means over directions: Ni +2.34, Ti +5.12 (principal values +3.84, +5.76 and +5.76), O −2.49 (principal values −3.73, −2.39 and −1.34).", "Static permittivity, with the ions free and the cell held: 21.3 in the plane of a and b and 13.7 along c, with a mean of 18.8. Of the 13.7 that the ions add to the mean, 7.07 comes from the vibration at 306 cm⁻¹ (kinetic energy 80% O and 12% Ni), 1.93 from that at 540 cm⁻¹ (88% O and 12% Ti) and 1.85 from that at 279 cm⁻¹ (55% Ni and 41% O). The lowest vibration that adds 0.1 or more is at 235 cm⁻¹ (49% Ni and 43% Ti), and adds 0.23. The polar vibrations' mean frequency, weighted by what each adds and taken over inverse squares, is 334 cm⁻¹.", "Optical vibrations at Γ, without the longitudinal shift, run from 192 to 724 cm⁻¹, and number 27. The lowest one's kinetic energy is 81% Ni and 17% Ti, and the highest one's 99% O. With the field that a long polar wave brings, the highest frequency in any direction is 794 cm⁻¹, and that vibration's kinetic energy is 69% O and 29% Ti."]}, "run_times": {"this_calculation": ["Our DFT code, HSE06 DFPT Γ-point phonons with their ground state (20 atoms, 25 k-points, spin-polarised): 45 min on 32 vCPUs (Intel Xeon).", "Our DFT code, HSE06 single point (20 atoms, 25 k-points, spin-polarised): 2.7 min on 16 vCPUs (Intel Xeon).", "Our DFT code, HSE06 DFPT permittivity and Born charges with their ground state (20 atoms, 25 k-points, spin-polarised): 13 min on 32 vCPUs (Intel Xeon).", "Together these used 32 vCPU-hours."]}}